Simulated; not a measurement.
{"film": "amorphous Y₂Si₂O₇", "guest": "Ir", "charge": "0", "method": "Plane-wave PAW DFT in our DFT code, at Γ, in fixed periodic cells with one added atom of the guest. Many starts were proposed by a learned potential, and r²SCAN found every structure here, with a cutoff of 330 eV, coarse grids and a held total spin. Energies are single points at those structures, with a free spin and the program's search for lower electronic states, in r²SCAN, r²SCAN+rVV10 and PBEsol at 570 eV, and in HSE06 and DD-PBE0 at 510 eV. (The cutoffs are smooth, and the program's warnings quote their upper ends, 10% higher.) Another method may prefer another site, spin or path than r²SCAN's. DD-PBE0 is PBE0 with 1/ε∞ of exact exchange, here 0.32. A full shell with a wide gap was tested for a magnetic state only in r²SCAN. There is no spin–orbit coupling, and no thermal or zero-point term. A cell's highest filled and lowest empty Kohn–Sham levels are given where they lie at the guest, shifted for its images, which can put them outside the gap.", "cells": "The film is modelled by 5 periodic cells, with no surface, which were chosen from 8 for a low energy and a wide gap. They were quenched from the melt, with springs to keep hot anions from pairing: 5 by the learned potential NEP89, under 1 GPa, at a median of about 9 K/ps. The learned potential PET-MAD-S 1.6 then annealed each briefly and kept whichever of 210 or more local disturbances lowered it, and r²SCAN+rVV10 relaxed it to zero stress. This record uses 2 of them.", "check_against_measurements": "This film and charge haven't been checked. In the method's main check, which it missed, singly charged ions' barriers in SiO₂ and As₂Se₃ were about a quarter too low. Six looser comparisons were from 56% too low to 31% too high, and four disputed or doubtful measurements were missed by factors of 2 to 9.", "known_errors": "Cells' barriers scatter by a median 21% of their mean. A missed chain leaves a barrier too high, and a missed site too low. Searched twice as hard from another seed, 11 barriers under 2.8 eV moved by a mean of 7% (37% at worst). Higher ones are usually too high: 11 moved by a mean of 12% (39% at worst), mostly downwards. The RPA, at r²SCAN's structures, differed from 113 full shells' barriers by a mean of 4%, and VASP's r²SCAN from 14 barriers by 1%. In cells four times as large, 9 barriers at charge +1 moved by a mean of 1.4%, and 3 other saddles weren't found again. Real films have rarer and deeper traps, and other defects, than a few small cells do.", "film_alone": {"atoms_in_a_cell": {"O": 70, "Si": 20, "Y": 20}, "density_g_per_cm3": 4.04, "r²SCAN_permittivity_at_Γ_as_a_median_of_three_cells": {"static": 10.99, "optical": 3.09}, "gap_at_Γ_eV": {"r²SCAN": 4.9, "r²SCAN+rVV10": 4.79, "PBEsol": 4.26, "HSE06": 6.02, "DD-PBE0": 7.46}}, "definitions": "A cell's barrier is the highest top on the lowest chain of hops found that takes the guest from its lowest site to a site at least 10 Å away, and counts from the lowest site. The search, in r²SCAN, pulled the guest from the low sites in many directions, ran elastic bands between some of them, converged the saddles that mattered, and relaxed to both sides of each. The other methods were run only at the first site and r²SCAN's one or two highest tops, so they can miss their own highest. It's that atom's own barrier, with no field and no other defect. The charge is the whole cell's, and the barrier has no correction for its images. The film's strain energy is that of its atoms as they stand, with the guest taken away, over the untouched film. Its lasting change compares the last site with the first, each emptied and relaxed. Two of the film's atoms count as bonded up to 0.33 Å over their covalent radii's sum, unless both are Si, Ge, B or P and they share two or more N, O or C neighbours. A bond is listed as broken or made only if their distance also changes by over 0.5 Å, and a metal's contacts with metals, Si or Ge aren't listed.", "this_charge's_mean_energy_over_the_stablest_at_mid-gap_eV": {"HSE06": 1.48}, "mean_barrier_eV": {"r²SCAN": 2.48, "r²SCAN+rVV10": 2.48, "PBEsol": 2.27, "HSE06": 2.34, "DD-PBE0": 2.36}, "methods_spread_percent_of_r²SCAN's": 8, "methods_agree_on_the_cells'_order": true, "rates": {"about": "log₁₀ of the rate a second of such a move, from each method's mean barrier, with an assumed prefactor of 10¹³ a second, no field, and the film and the charge unchanged. An error of 0.2 eV is 1.5 powers of ten at 400 °C.", "100 °C": {"r²SCAN": -20.5, "r²SCAN+rVV10": -20.5, "PBEsol": -17.7, "HSE06": -18.6, "DD-PBE0": -18.9, "r²SCAN's_slowest_and_fastest_cells": [-22.5, -18.4]}, "400 °C": {"r²SCAN": -5.6, "r²SCAN+rVV10": -5.6, "PBEsol": -4.0, "HSE06": -4.5, "DD-PBE0": -4.7, "r²SCAN's_slowest_and_fastest_cells": [-6.7, -4.4]}}, "by_cell": {"cell 1": {"search": "28 paths that a learned potential proposed, 594 pulls (21 of them drawing together atoms of the film that had lost a bond) and 18 bands met 265 sites and 106 converged saddles, in 21,618 force calls, of which the last 3,686 gained little or nothing. It had gone on from a lower site that was found after it first ended.", "barrier_eV": {"r²SCAN": 2.63, "r²SCAN+rVV10": 2.64, "PBEsol": 2.56, "HSE06": 2.49, "DD-PBE0": 2.47}, "r²SCAN": {"lowest_site": {"film's_bonds_changed": {"broken": {"Y–O": 7, "Si–O": 1}, "made": {"Y–O": 7}}, "neighbours_Å": "O 1.92, O 2.06, Si 2.22, Y 3.12", "guest's_Bader_charge_e": -0.21, "cell's_moment_μB": 1.0, "guest's_Hirshfeld_moment_μB": 0.77, "highest_filled_level": {"over_the_film's_valence_edge_eV": 1.88, "share_on_the_guest": 0.58}, "lowest_empty_level": {"over_the_film's_valence_edge_eV": 2.86, "share_on_the_guest": 0.69}, "film's_strain_energy_eV": 5.65, "atoms_within_3.6_Å_of_the_guest_xyz": "O 1.76 -0.76 -0.15; O -2.00 0.36 -0.32; Si 0.93 1.76 0.98; O -0.05 0.12 -2.71; Y -0.90 0.13 2.98; O -0.13 2.99 0.98; O 0.07 -1.80 2.60; Si -3.03 0.56 0.93; O 1.09 1.61 2.67; O 2.35 2.33 0.42; Y 2.17 -1.21 -2.36; Si 0.88 1.42 -3.01; O -2.79 -0.58 2.01; O 0.52 2.74 -2.19; Y -2.41 0.71 -2.58"}, "highest_top": {"distance_from_the_lowest_site_Å": 6.1, "film's_bonds_changed_since_then": {"broken": {"Y–O": 10}, "made": {"Y–O": 8, "Si–O": 1}}, "neighbours_Å": "O 2.05, O 2.08, O 2.31, Y 2.70, Y 2.76", "guest's_Bader_charge_e": -0.05, "cell's_moment_μB": 1.0, "guest's_Hirshfeld_moment_μB": 0.74, "highest_filled_level": {"over_the_film's_valence_edge_eV": 2.17, "share_on_the_guest": 0.75}, "lowest_empty_level": {"over_the_film's_valence_edge_eV": 3.69, "share_on_the_guest": 0.62}, "film's_strain_energy_eV": 2.03, "atoms_within_3.6_Å_of_the_guest_xyz": "O 1.70 -0.29 1.11; O -0.72 -0.38 -1.91; O -2.29 0.29 -0.05; Y 2.00 1.68 -0.67; Si -2.12 0.31 -1.64; Si 1.02 0.07 2.55; Y -0.85 -2.38 1.12; O 0.69 -2.59 -0.76; O 0.57 1.65 2.31; O -0.07 -1.02 3.01; Y 2.96 -1.86 -0.11; Y 0.82 -1.15 -3.22; O 2.00 0.79 -2.79; O -2.07 1.85 -2.22"}, "hops": [{"top_eV": 1.51, "neighbours_at_the_top_Å": "O 2.05, O 2.08, Y 2.97, Y 2.98", "next_site_eV": 0.94, "neighbours_there_Å": "O 2.09, O 2.13, O 2.35, Y 2.90", "guest_moves_Å": 0.8, "film's_largest_move_Å": 1.7, "lesser_sites_passed": 5}, {"top_eV": 2.01, "neighbours_at_the_top_Å": "O 2.02, O 2.08, O 2.63, Y 2.65", "next_site_eV": 0.98, "neighbours_there_Å": "O 1.99, O 2.08, Si 2.27", "guest_moves_Å": 2.1, "film's_largest_move_Å": 1.4, "lesser_sites_passed": 4}, {"top_eV": 2.6, "neighbours_at_the_top_Å": "O 2.07, O 2.19, Y 2.73, Y 2.85", "next_site_eV": 2.15, "neighbours_there_Å": "O 2.03, O 2.10, O 2.27, O 2.65, Y 2.73, Y 2.92", "guest_moves_Å": 4.0, "film's_largest_move_Å": 1.2, "lesser_sites_passed": 5}, {"top_eV": 2.63, "neighbours_at_the_top_Å": "O 2.05, O 2.08, O 2.31, Y 2.70, Y 2.76", "next_site_eV": 2.02, "neighbours_there_Å": "O 1.97, O 2.03, O 2.33, Y 2.76, Y 2.81", "guest_moves_Å": 1.6, "film's_largest_move_Å": 0.9, "lesser_sites_passed": 1}, {"top_eV": 2.56, "neighbours_at_the_top_Å": "O 1.96, O 2.12, O 2.17, Y 2.72, Y 2.81, Y 2.83", "next_site_eV": 0.08, "neighbours_there_Å": "O 1.95, O 1.97, Si 2.26", "guest_moves_Å": 4.0, "film's_largest_move_Å": 1.0, "lesser_sites_passed": 6}, {"top_eV": 1.94, "neighbours_at_the_top_Å": "O 2.30, O 2.31, O 2.32, O 2.37, Y 2.87, Y 2.88, Y 3.65", "next_site_eV": 1.47, "neighbours_there_Å": "O 2.10, O 2.12, O 2.28, Y 2.87, Y 2.91, Y 3.40", "guest_moves_Å": 2.3, "film's_largest_move_Å": 1.2, "lesser_sites_passed": 2}], "film's_bonds_changed_at_the_end": {"broken": {"Y–O": 10}, "made": {"Y–O": 8, "Si–O": 1}}, "lasting_change_in_the_film_eV": -0.28}}, "cell 2": {"search": "4 paths that a learned potential proposed, 300 pulls and 15 bands met 171 sites and 38 converged saddles, in 11,469 force calls, of which the last 4,162 gained little or nothing.", "barrier_eV": {"r²SCAN": 2.33, "r²SCAN+rVV10": 2.33, "PBEsol": 1.98, "HSE06": 2.2, "DD-PBE0": 2.24}, "r²SCAN": {"lowest_site": {"film's_bonds_changed": {"broken": {"Y–O": 8}, "made": {"Y–O": 7}}, "neighbours_Å": "O 2.02, O 2.07, O 2.54, Y 2.81", "guest's_Bader_charge_e": -0.07, "cell's_moment_μB": 1.0, "guest's_Hirshfeld_moment_μB": 0.82, "highest_filled_level": {"over_the_film's_valence_edge_eV": 1.56, "share_on_the_guest": 0.71}, "lowest_empty_level": {"over_the_film's_valence_edge_eV": 2.71, "share_on_the_guest": 0.73}, "film's_strain_energy_eV": 1.38, "atoms_within_3.6_Å_of_the_guest_xyz": "O -1.34 1.44 0.47; O 1.30 -1.48 -0.63; O -1.29 -2.14 -0.48; Y 1.13 0.54 2.51; Si -2.74 0.56 0.29; Y -0.19 -1.53 -2.45; Y 2.87 0.44 -0.81; O 1.72 2.50 0.33; O -2.88 0.13 -1.23; O 1.11 0.24 -2.99; Y -1.43 -2.22 1.86; O -2.83 -0.46 1.54; O 2.92 -0.41 1.40; Si 1.46 -2.95 0.16; O -0.73 2.39 -2.42; Y -0.85 3.38 -0.44; O -0.07 -1.09 3.39; O 0.59 -3.21 1.46"}, "highest_top": {"distance_from_the_lowest_site_Å": 2.5, "film's_bonds_changed_since_then": {"broken": {"Y–O": 13}, "made": {"Y–O": 12, "Si–O": 1}}, "neighbours_Å": "O 2.02, O 2.17, O 2.23", "guest's_Bader_charge_e": -0.13, "cell's_moment_μB": 1.0, "guest's_Hirshfeld_moment_μB": 0.7, "highest_filled_level": {"over_the_film's_valence_edge_eV": 1.46, "share_on_the_guest": 0.58}, "lowest_empty_level": {"over_the_film's_valence_edge_eV": 3.13, "share_on_the_guest": 0.6}, "film's_strain_energy_eV": 2.59, "atoms_within_3.6_Å_of_the_guest_xyz": "O -0.89 -0.91 -1.58; O 1.69 1.34 0.25; O -0.10 1.01 1.98; Si 0.68 2.26 1.21; Si -1.87 0.40 -1.97; O -2.46 1.29 -0.74; Y -1.57 -2.42 0.02; Y 2.73 -0.72 0.70; O -0.56 3.06 0.56; O 2.79 -0.50 -1.68; O -0.99 1.46 -2.78; O -2.34 -0.40 2.34; O -0.62 -2.65 1.96; Y 2.29 1.60 -1.94; Y -2.44 1.85 1.56"}, "hops": [{"top_eV": 2.33, "neighbours_at_the_top_Å": "O 2.02, O 2.17, O 2.23", "next_site_eV": 1.38, "neighbours_there_Å": "O 2.04, O 2.04, O 2.39, Y 2.72", "guest_moves_Å": 3.5, "film's_largest_move_Å": 1.6, "lesser_sites_passed": 4}, {"top_eV": 2.07, "neighbours_at_the_top_Å": "O 2.04, O 2.15, O 2.38, Y 2.59, Y 2.68", "next_site_eV": 1.1, "neighbours_there_Å": "O 2.02, O 2.15, O 2.49, Y 2.59, Y 2.82", "guest_moves_Å": 2.1, "film's_largest_move_Å": 0.6, "lesser_sites_passed": 2}, {"top_eV": 2.15, "neighbours_at_the_top_Å": "O 1.99, O 2.21, O 2.26, Y 2.50", "next_site_eV": 0.63, "neighbours_there_Å": "O 2.00, O 2.09, O 2.65, Y 2.81", "guest_moves_Å": 4.3, "film's_largest_move_Å": 0.8, "lesser_sites_passed": 3}, {"top_eV": 1.26, "neighbours_at_the_top_Å": "O 2.13, O 2.23, O 2.38, Y 2.91", "next_site_eV": 0.45, "neighbours_there_Å": "O 2.02, O 2.23, Y 2.90, Y 3.01", "guest_moves_Å": 1.7, "film's_largest_move_Å": 1.0, "lesser_sites_passed": 1}, {"top_eV": 1.43, "neighbours_at_the_top_Å": "O 2.04, O 2.15, O 2.65, Si 3.05, Y 3.09", "next_site_eV": 0.51, "neighbours_there_Å": "O 2.04, O 2.10, O 2.33, Si 2.54", "guest_moves_Å": 2.3, "film's_largest_move_Å": 1.0, "lesser_sites_passed": 3}, {"top_eV": 1.94, "neighbours_at_the_top_Å": "O 1.92, O 2.17, O 2.18, Y 2.74, Y 2.89", "next_site_eV": 1.19, "neighbours_there_Å": "O 1.94, O 2.04, O 2.53, Y 2.68, Y 2.90, Y 2.91", "guest_moves_Å": 2.7, "film's_largest_move_Å": 1.2, "lesser_sites_passed": 1}], "film's_bonds_changed_at_the_end": {"broken": {"Y–O": 13}, "made": {"Y–O": 11}}, "lasting_change_in_the_film_eV": -0.37}}}, "run_times": ["further relaxations at one charge, in r²SCAN at the searches' cutoff, in our DFT code, 2 runs (111 atoms): 106 to 110 s each on one H100.", "a stretch of the search for hops, in r²SCAN at the searches' cutoff, in our DFT code, 6 runs (111 atoms): 693 to 1,821 s each on one H100.", "searches for saddles and their ends with a learned potential, and not DFT, 6 runs (111 atoms): 399 to 692 s each on one shared H100.", "saddles from proposed paths, in r²SCAN at the searches' cutoff, in our DFT code, 3 runs (111 atoms): 150 to 507 s each on one H100.", "bands that could complete a lower chain, in r²SCAN at the searches' cutoff, in our DFT code, 2 runs (111 atoms): 66 to 148 s each on one H100.", "relaxations of the film with the guest taken out, in r²SCAN at the searches' cutoff, in our DFT code, 4 runs (110 atoms): 139 to 306 s each on 4 vCPUs (AMD EPYC 9755).", "single points in r²SCAN, with the search for lower states, in our DFT code, 9 runs (110 to 111 atoms): 102 to 696 s each on 8 vCPUs (AMD EPYC 9755, Intel Xeon 6975P-C).", "single points in r²SCAN, then r²SCAN+rVV10, then PBEsol, with the search for lower states, in our DFT code, 6 runs (111 atoms): 188 to 292 s each on 8 vCPUs (AMD EPYC 9755, Intel Xeon 6975P-C).", "single points in HSE06, then DD-PBE0, with the search for lower states, in our DFT code, 6 runs (111 atoms): 28 to 46 s each on one H100."]}